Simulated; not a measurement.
{"material": "amorphous TiZrO₄ on Si", "family": "amorphous insulators on silicon, germanium and other cubic channels", "design": {"channel": "Si", "host": "Ti", "guest": "Zr", "share": 0.5, "nitrogen": 0}, "what": "one periodic stack of amorphous TiZrO₄ and Si(001), with two interfaces", "formula": "Ti19Zr19O92Si88", "method": "A stack is periodic, with two abrupt interfaces on Si(001), and has no native oxide, interlayer, hydrogen or fixed charge. The insulator has just enough extra anions to take the electrons of the faces' cut bonds. The insulator was melted and quenched between the faces by the learned potential PET-MAD, with every mass set to 25 u, under restraints that keep the channel whole, its back bonds free of anions, the anions apart and the film unpolarised. Then r²SCAN relaxed it for up to about eight steps at one k-point, with the channel's inner planes held, and lined up the two sides by the potentials at their atoms. The insulator's edges are medians over 6 cells of the glass alone, which PET-MAD quenched and r²SCAN relaxed. They are from PBE0 with 1/ε∞ of exact exchange, in one snapshot of PET-MAD's zero-point and 300 K vibrations. The channel's edges are HSE06's at r²SCAN's lattice, with the valence edge raised as spin–orbit coupling raises r²SCAN's. The code is our DFT code, but for the channel's lattice and spin–orbit shift and the glass's ε∞, which are VASP's.", "check_against_measurements": {"summary": "This method failed its check, against internal photoemission from one group on 12 channels and photoemission from seven groups on silicon. Between channels, a change in the insulator's conduction edge over the channel's valence edge was 0.68 eV off (root mean square), where 0.5 was allowed and predicting no change gives 0.70. A change of insulator was 0.69 eV off for electrons, against 0.64, and 0.87 for holes, against 0.92. Without silica, both were about twice as far off as predicting no change. Against internal photoemission, the conduction edges of insulators other than silica lay 0.5 eV too low on silicon, on average, and 0.5 eV too high on germanium. Barriers for holes were 0.7 eV too high on average, and Al₂O₃'s and HfO₂'s on silicon 0.9 to 2.3 eV too high. Nine of the alloy channels weren't compared, SiGe among them. The channel's gap, which the barrier for electrons subtracts, is unchecked, as are the density, the permittivity and the bonds.", "properties": {}}, "caveats": ["The potential feels no long-range field, and it sets where the ions near the interface end up, and so the interface's dipole. Melting eight pairs again in r²SCAN moved their mean barriers by up to 0.7 eV, and the standard errors leave that out.", "A stack has a gap if r²SCAN gives it over 0.3 eV at its one k-point. The others are averaged in, and the mean is unsound if they are the majority.", "By our own rule, a cell is partly crystallised if its cations' strongest Bragg peak is over half a perfect crystal's. Glassy ones have 0.15 to 0.4 of it, and some lie between.", "The hybrid's gaps of these glasses can miss those of real films by about 2 eV either way. Silica's is 9.9 eV against a measured 8.9 (Afanas'ev and Stesmans, 2000)."], "against_photoemission": "This very pair wasn't compared. In the check's TiO₂ on Si, the barrier for holes is 1.13 eV above one group's measured value. In the check's ZrO₂ on Si, the insulator's conduction edge over the channel's valence edge is 0.57 eV below the median of 3 series of measurements (whose values span 1.0 eV), and the barrier for holes is 0.30 eV above the median of 3 series of measurements (whose values span 0.6 eV). This design may miss by another amount.", "this_stack": {"electron_barrier_ev": 0.331, "hole_barrier_ev": 3.588, "r2scan_gap_at_one_k_point_ev": 0.317}, "mean_of_all_stacks": {"electron_barrier_ev": 0.353, "hole_barrier_ev": 3.566, "percent_with_a_gap": 70.0}, "partly_crystallised": false, "strongest_bragg_peak_of_the_cations": 0.231, "mean_atom_of_the_channel_faces": {"bonds_to_insulator_anions": 2.0, "bonds_to_insulator_cations": 0.0, "bonds_along_the_face": 0.0, "share_with_under_four_bonds": 0.0}, "largest_force_left_ev_angstrom": 0.099, "quench_ps": 13.8, "structure_from_learned_potential": {"lattice_angstrom": [[10.88, 0.0, 0.0], [0.0, 10.88, 0.0], [0.0, 0.0, 30.782]], "sites_fractional": [["Si", 0.9561, 0.9736, 0.4486], ["Si", 0.2562, 0.269, 0.4399], ["Si", 0.014, 0.5261, 0.4413], ["Si", 0.2159, 0.7328, 0.4354], ["Si", 0.511, 0.0196, 0.4498], ["Si", 0.7134, 0.2355, 0.4452], ["Si", 0.4686, 0.4656, 0.4405], ["Si", 0.7512, 0.77, 0.4391], ["Si", 0.1173, 0.3791, 0.3972], ["Si", 0.368, 0.1194, 0.4011], ["Si", 0.1043, 0.8786, 0.398], ["Si", 0.3698, 0.6219, 0.3986], ["Si", 0.6149, 0.3688, 0.3962], ["Si", 0.8644, 0.1265, 0.403], ["Si", 0.6135, 0.884, 0.3984], ["Si", 0.8669, 0.6272, 0.3976], ["Si", 0.9941, 0.2461, 0.3558], ["Si", 0.2439, 0.9972, 0.3555], ["Si", 0.9926, 0.7482, 0.3524], ["Si", 0.2475, 0.4986, 0.3529], ["Si", 0.4925, 0.2412, 0.3534], ["Si", 0.7473, 0.0019, 0.3546], ["Si", 0.4968, 0.7488, 0.3549], ["Si", 0.7454, 0.4967, 0.3543], ["Si", 0.125, 0.125, 0.3093], ["Si", 0.375, 0.375, 0.3093], ["Si", 0.125, 0.625, 0.3093], ["Si", 0.375, 0.875, 0.3093], ["Si", 0.625, 0.125, 0.3093], ["Si", 0.875, 0.375, 0.3093], ["Si", 0.625, 0.625, 0.3093], ["Si", 0.875, 0.875, 0.3093], ["Si", 0.0, 0.0, 0.2651], ["Si", 0.25, 0.25, 0.2651], ["Si", 0.0, 0.5, 0.2651], ["Si", 0.25, 0.75, 0.2651], ["Si", 0.5, 0.0, 0.2651], ["Si", 0.75, 0.25, 0.2651], ["Si", 0.5, 0.5, 0.2651], ["Si", 0.75, 0.75, 0.2651], ["Si", 0.125, 0.375, 0.2209], ["Si", 0.375, 0.125, 0.2209], ["Si", 0.125, 0.875, 0.2209], ["Si", 0.375, 0.625, 0.2209], ["Si", 0.625, 0.375, 0.2209], ["Si", 0.875, 0.125, 0.2209], ["Si", 0.625, 0.875, 0.2209], ["Si", 0.875, 0.625, 0.2209], ["Si", 0.0, 0.25, 0.1767], ["Si", 0.25, 0.0, 0.1767], ["Si", 0.0, 0.75, 0.1767], ["Si", 0.25, 0.5, 0.1767], ["Si", 0.5, 0.25, 0.1767], ["Si", 0.75, 0.0, 0.1767], ["Si", 0.5, 0.75, 0.1767], ["Si", 0.75, 0.5, 0.1767], ["Si", 0.125, 0.125, 0.1325], ["Si", 0.375, 0.375, 0.1325], ["Si", 0.125, 0.625, 0.1325], ["Si", 0.375, 0.875, 0.1325], ["Si", 0.625, 0.125, 0.1325], ["Si", 0.875, 0.375, 0.1325], ["Si", 0.625, 0.625, 0.1325], ["Si", 0.875, 0.875, 0.1325], ["Si", 0.001, 0.9999, 0.0864], ["Si", 0.2538, 0.2508, 0.0875], ["Si", 0.9995, 0.4999, 0.0891], ["Si", 0.2556, 0.7485, 0.0857], ["Si", 0.4964, 0.002, 0.0882], ["Si", 0.7545, 0.2503, 0.0877], ["Si", 0.4983, 0.4989, 0.0875], ["Si", 0.7523, 0.7522, 0.0899], ["Si", 0.1276, 0.3797, 0.0454], ["Si", 0.385, 0.1341, 0.041], ["Si", 0.1324, 0.8786, 0.0417], ["Si", 0.3819, 0.6213, 0.0392], ["Si", 0.6293, 0.3777, 0.0447], ["Si", 0.8811, 0.131, 0.0411], ["Si", 0.6238, 0.8736, 0.0473], ["Si", 0.8831, 0.6343, 0.0464], ["Si", 0.0324, 0.2393, 0.9979], ["Si", 0.2395, 0.0277, 0.9994], ["Si", 0.0288, 0.7299, 0.9992], ["Si", 0.2323, 0.5126, 0.9972], ["Si", 0.5374, 0.2365, 0.9957], ["Si", 0.729, 0.0165, 0.0052], ["Si", 0.5356, 0.7294, 0.9984], ["Si", 0.7398, 0.5262, 0.0058], ["O", 0.9966, 0.3329, 0.8629], ["O", 0.6267, 0.7784, 0.5607], ["O", 0.8443, 0.5371, 0.7286], ["O", 0.2187, 0.976, 0.5418], ["O", 0.8159, 0.3111, 0.6883], ["O", 0.2125, 0.468, 0.6821], ["Ti", 0.6958, 0.0129, 0.6631], ["O", 0.5096, 0.4245, 0.6789], ["O", 0.8397, 0.5576, 0.8909], ["O", 0.2212, 0.1846, 0.8964], ["Ti", 0.7147, 0.6686, 0.5896], ["O", 0.8511, 0.6302, 0.5508], ["O", 0.4211, 0.3892, 0.5948], ["O", 0.54, 0.5014, 0.4849], ["O", 0.0054, 0.0143, 0.9233], ["O", 0.3306, 0.8676, 0.8781], ["O", 0.267, 0.823, 0.473], ["O", 0.8305, 0.7872, 0.8801], ["O", 0.6445, 0.3536, 0.7517], ["Ti", 0.3547, 0.2358, 0.6092], ["O", 0.854, 0.8652, 0.4604], ["O", 0.6003, 0.148, 0.6833], ["O", 0.1858, 0.2119, 0.4816], ["O", 0.7968, 0.0554, 0.8031], ["Zr", 0.6986, 0.6464, 0.857], ["O", 0.0294, 0.0969, 0.8409], ["O", 0.7878, 0.0782, 0.6195], ["Ti", 0.8641, 0.9308, 0.9152], ["O", 0.2164, 0.969, 0.8176], ["Zr", 0.449, 0.7796, 0.6424], ["O", 0.3825, 0.847, 0.5859], ["Ti", 0.5332, 0.2589, 0.7929], ["O", 0.6697, 0.7088, 0.4774], ["O", 0.1377, 0.1343, 0.9911], ["Zr", 0.1696, 0.3551, 0.9032], ["O", 0.5738, 0.9216, 0.6335], ["O", 0.0077, 0.6637, 0.6971], ["O", 0.395, 0.3361, 0.7595], ["O", 0.7639, 0.8663, 0.689], ["O", 0.287, 0.986, 0.9504], ["Ti", 0.557, 0.6445, 0.5161], ["O", 0.5022, 0.1027, 0.7962], ["O", 0.7762, 0.9358, 0.9646], ["O", 0.1557, 0.7392, 0.7619], ["O", 0.4541, 0.7966, 0.7085], ["O", 0.214, 0.2268, 0.5811], ["Zr", 0.5269, 0.9684, 0.5613], ["O", 0.6447, 0.5266, 0.5619], ["Ti", 0.0748, 0.3465, 0.8047], ["Ti", 0.3048, 0.7208, 0.7325], ["Ti", 0.1115, 0.0693, 0.7912], ["O", 0.5512, 0.6333, 0.6274], ["O", 0.8165, 0.086, 0.7071], ["Ti", 0.1332, 0.6064, 0.6644], ["O", 0.8198, 0.4542, 0.9695], ["O", 0.0546, 0.6518, 0.83], ["Zr", 0.9506, 0.2079, 0.7228], ["O", 0.3733, 0.7907, 0.784], ["Ti", 0.2746, 0.8177, 0.532], ["O", 0.6298, 0.1192, 0.9881], ["Zr", 0.1319, 0.1281, 0.535], ["Zr", 0.6311, 0.0037, 0.8334], ["Zr", 0.8133, 0.4452, 0.5265], ["Ti", 0.8154, 0.6961, 0.6977], ["O", 0.6407, 0.626, 0.9854], ["O", 0.2644, 0.4353, 0.9533], ["O", 0.1026, 0.8278, 0.8788], ["Ti", 0.9015, 0.4206, 0.9191], ["O", 0.8857, 0.3791, 0.5776], ["Zr", 0.9907, 0.6294, 0.769], ["O", 0.3618, 0.3678, 0.4553], ["Ti", 0.5521, 0.457, 0.6176], ["Zr", 0.1603, 0.0116, 0.889], ["Zr", 0.8238, 0.9481, 0.7508], ["O", 0.3367, 0.2517, 0.6695], ["Zr", 0.8637, 0.0023, 0.5561], ["O", 0.6016, 0.5196, 0.8889], ["O", 0.7814, 0.0429, 0.8817], ["O", 0.6939, 0.0193, 0.5416], ["O", 0.6582, 0.6577, 0.7269], ["O", 0.6632, 0.2327, 0.8359], ["O", 0.982, 0.0229, 0.4991], ["O", 0.0741, 0.4644, 0.7659], ["O", 0.064, 0.6037, 0.6118], ["O", 0.1204, 0.6271, 0.4538], ["O", 0.7826, 0.3058, 0.899], ["O", 0.0058, 0.0244, 0.7487], ["Ti", 0.3507, 0.3861, 0.7031], ["O", 0.4917, 0.7986, 0.9543], ["O", 0.9219, 0.8483, 0.5843], ["O", 0.9511, 0.4777, 0.4859], ["O", 0.8037, 0.5756, 0.8073], ["O", 0.4687, 0.3516, 0.8402], ["O", 0.4083, 0.6953, 0.5222], ["O", 0.0166, 0.2995, 0.9493], ["O", 0.0184, 0.2291, 0.6636], ["O", 0.6132, 0.1291, 0.4576], ["O", 0.5309, 0.0189, 0.8901], ["O", 0.6725, 0.3432, 0.6272], ["Zr", 0.2193, 0.7709, 0.8291], ["O", 0.2671, 0.7179, 0.6685], ["Ti", 0.7055, 0.5201, 0.7619], ["O", 0.4716, 0.9696, 0.4979], ["Zr", 0.5974, 0.3419, 0.8915], ["O", 0.6107, 0.8081, 0.8363], ["O", 0.9698, 0.146, 0.5723], ["O", 0.1362, 0.223, 0.7667], ["O", 0.5171, 0.293, 0.9473], ["O", 0.7996, 0.6594, 0.6408], ["Zr", 0.8785, 0.2514, 0.6238], ["Ti", 0.6467, 0.3035, 0.6891], ["Ti", 0.4276, 0.9198, 0.9187], ["O", 0.5661, 0.5832, 0.8004], ["O", 0.9707, 0.7675, 0.9526], ["O", 0.8752, 0.7727, 0.7555], ["O", 0.3153, 0.6219, 0.8453], ["O", 0.1329, 0.7353, 0.5414], ["O", 0.4546, 0.119, 0.5874], ["O", 0.7545, 0.3038, 0.4901], ["Ti", 0.9957, 0.7027, 0.5715], ["O", 0.0534, 0.514, 0.9143], ["O", 0.641, 0.9224, 0.7659], ["Zr", 0.856, 0.1975, 0.8466], ["O", 0.1372, 0.6284, 0.9891], ["Zr", 0.3706, 0.4891, 0.8092], ["Zr", 0.5513, 0.7657, 0.7702], ["Zr", 0.99, 0.6788, 0.8926], ["O", 0.9112, 0.2776, 0.7863], ["O", 0.2179, 0.3935, 0.8374], ["O", 0.3514, 0.5664, 0.7457]]}, "structure_after_r2scan": {"lattice_angstrom": [[10.88, 0.0, 0.0], [0.0, 10.88, 0.0], [0.0, 0.0, 30.782]], "sites_fractional": [["Si", 0.9645, 0.9728, 0.4475], ["Si", 0.2607, 0.2723, 0.4379], ["Si", 0.0252, 0.5237, 0.4395], ["Si", 0.221, 0.7305, 0.4334], ["Si", 0.5167, 0.0177, 0.4499], ["Si", 0.7169, 0.2334, 0.4451], ["Si", 0.472, 0.467, 0.4412], ["Si", 0.763, 0.7669, 0.4392], ["Si", 0.124, 0.3799, 0.3947], ["Si", 0.3713, 0.1176, 0.4021], ["Si", 0.1085, 0.8777, 0.3972], ["Si", 0.3746, 0.6202, 0.398], ["Si", 0.6182, 0.3694, 0.3972], ["Si", 0.8687, 0.126, 0.4036], ["Si", 0.6191, 0.8801, 0.4002], ["Si", 0.8736, 0.6242, 0.3976], ["Si", 0.9957, 0.2469, 0.3552], ["Si", 0.2465, 0.9983, 0.3551], ["Si", 0.9942, 0.7484, 0.352], ["Si", 0.2514, 0.5007, 0.3516], ["Si", 0.4945, 0.2422, 0.3539], ["Si", 0.7488, 0.0015, 0.355], ["Si", 0.4996, 0.7501, 0.3548], ["Si", 0.7471, 0.497, 0.3543], ["Si", 0.125, 0.125, 0.3093], ["Si", 0.375, 0.375, 0.3093], ["Si", 0.125, 0.625, 0.3093], ["Si", 0.375, 0.875, 0.3093], ["Si", 0.625, 0.125, 0.3093], ["Si", 0.875, 0.375, 0.3093], ["Si", 0.625, 0.625, 0.3093], ["Si", 0.875, 0.875, 0.3093], ["Si", 0.0, 0.0, 0.2651], ["Si", 0.25, 0.25, 0.2651], ["Si", 0.0, 0.5, 0.2651], ["Si", 0.25, 0.75, 0.2651], ["Si", 0.5, 0.0, 0.2651], ["Si", 0.75, 0.25, 0.2651], ["Si", 0.5, 0.5, 0.2651], ["Si", 0.75, 0.75, 0.2651], ["Si", 0.125, 0.375, 0.2209], ["Si", 0.375, 0.125, 0.2209], ["Si", 0.125, 0.875, 0.2209], ["Si", 0.375, 0.625, 0.2209], ["Si", 0.625, 0.375, 0.2209], ["Si", 0.875, 0.125, 0.2209], ["Si", 0.625, 0.875, 0.2209], ["Si", 0.875, 0.625, 0.2209], ["Si", 0.0, 0.25, 0.1767], ["Si", 0.25, 0.0, 0.1767], ["Si", 0.0, 0.75, 0.1767], ["Si", 0.25, 0.5, 0.1767], ["Si", 0.5, 0.25, 0.1767], ["Si", 0.75, 0.0, 0.1767], ["Si", 0.5, 0.75, 0.1767], ["Si", 0.75, 0.5, 0.1767], ["Si", 0.125, 0.125, 0.1325], ["Si", 0.375, 0.375, 0.1325], ["Si", 0.125, 0.625, 0.1325], ["Si", 0.375, 0.875, 0.1325], ["Si", 0.625, 0.125, 0.1325], ["Si", 0.875, 0.375, 0.1325], ["Si", 0.625, 0.625, 0.1325], ["Si", 0.875, 0.875, 0.1325], ["Si", 0.0024, 0.9983, 0.0864], ["Si", 0.2544, 0.2497, 0.0875], ["Si", 0.0006, 0.4983, 0.0892], ["Si", 0.2558, 0.7473, 0.0856], ["Si", 0.4978, 0.0007, 0.0884], ["Si", 0.7552, 0.249, 0.0876], ["Si", 0.4992, 0.4977, 0.0873], ["Si", 0.7537, 0.7504, 0.0899], ["Si", 0.1272, 0.3767, 0.0451], ["Si", 0.386, 0.1325, 0.041], ["Si", 0.132, 0.8757, 0.0409], ["Si", 0.3814, 0.6197, 0.0388], ["Si", 0.6293, 0.3748, 0.0442], ["Si", 0.8814, 0.1279, 0.0409], ["Si", 0.6245, 0.8714, 0.0475], ["Si", 0.8838, 0.6314, 0.0461], ["Si", 0.0341, 0.234, 0.9984], ["Si", 0.2416, 0.025, 0.9998], ["Si", 0.0286, 0.7256, 0.9989], ["Si", 0.2314, 0.5094, 0.9975], ["Si", 0.5383, 0.2322, 0.9957], ["Si", 0.7293, 0.0132, 0.0055], ["Si", 0.5374, 0.7268, 0.9992], ["Si", 0.7404, 0.5233, 0.006], ["O", 0.0029, 0.3223, 0.8622], ["O", 0.656, 0.7835, 0.5621], ["O", 0.8523, 0.5304, 0.7264], ["O", 0.247, 0.9973, 0.5354], ["O", 0.8378, 0.3009, 0.6881], ["O", 0.233, 0.4743, 0.6796], ["Ti", 0.7109, 0.0091, 0.6626], ["O", 0.5346, 0.4289, 0.6777], ["O", 0.8444, 0.5477, 0.8883], ["O", 0.2216, 0.1768, 0.895], ["Ti", 0.775, 0.6886, 0.582], ["O", 0.8972, 0.6177, 0.5433], ["O", 0.4586, 0.3954, 0.5904], ["O", 0.5405, 0.5048, 0.4865], ["O", 0.008, 0.0024, 0.9237], ["O", 0.3361, 0.8577, 0.8795], ["O", 0.2853, 0.8243, 0.4676], ["O", 0.8349, 0.7779, 0.8795], ["O", 0.6587, 0.3471, 0.7503], ["Ti", 0.3815, 0.2475, 0.6046], ["O", 0.8635, 0.8643, 0.4609], ["O", 0.6185, 0.1489, 0.681], ["O", 0.182, 0.2215, 0.479], ["O", 0.8058, 0.0426, 0.8028], ["Zr", 0.7034, 0.6358, 0.8558], ["O", 0.0332, 0.0823, 0.8417], ["O", 0.8033, 0.0694, 0.6186], ["Ti", 0.8657, 0.9199, 0.916], ["O", 0.2239, 0.9599, 0.8192], ["Zr", 0.4512, 0.7856, 0.6412], ["O", 0.4009, 0.8626, 0.5838], ["Ti", 0.5458, 0.2509, 0.7903], ["O", 0.6942, 0.6989, 0.4797], ["O", 0.1402, 0.131, 0.9893], ["Zr", 0.172, 0.3481, 0.9038], ["O", 0.5877, 0.9232, 0.6335], ["O", 0.0145, 0.6544, 0.693], ["O", 0.409, 0.333, 0.7554], ["O", 0.7804, 0.8582, 0.6866], ["O", 0.2905, 0.9825, 0.9503], ["Ti", 0.5781, 0.6421, 0.5178], ["O", 0.5135, 0.0952, 0.7929], ["O", 0.7748, 0.9312, 0.9644], ["O", 0.1633, 0.7303, 0.7612], ["O", 0.4637, 0.7906, 0.7081], ["O", 0.2401, 0.2402, 0.5768], ["Zr", 0.5508, 0.973, 0.5623], ["O", 0.681, 0.5387, 0.562], ["Ti", 0.0805, 0.3374, 0.8046], ["Ti", 0.3141, 0.7197, 0.7323], ["Ti", 0.1192, 0.0591, 0.7928], ["O", 0.5227, 0.6314, 0.6248], ["O", 0.83, 0.0766, 0.7071], ["Ti", 0.1471, 0.6073, 0.6621], ["O", 0.8177, 0.452, 0.9681], ["O", 0.0613, 0.6442, 0.8291], ["Zr", 0.9683, 0.196, 0.7225], ["O", 0.3797, 0.7922, 0.783], ["Ti", 0.3119, 0.8426, 0.5251], ["O", 0.6303, 0.1146, 0.9871], ["Zr", 0.1458, 0.139, 0.5338], ["Zr", 0.6379, 0.995, 0.832], ["Zr", 0.8356, 0.4356, 0.5253], ["Ti", 0.8238, 0.6875, 0.6956], ["O", 0.6427, 0.6242, 0.9854], ["O", 0.264, 0.4307, 0.9534], ["O", 0.1106, 0.8164, 0.8791], ["Ti", 0.9015, 0.4126, 0.9195], ["O", 0.9128, 0.3634, 0.5753], ["Zr", 0.0006, 0.6215, 0.7679], ["O", 0.3651, 0.3692, 0.4558], ["Ti", 0.5808, 0.4714, 0.6157], ["Zr", 0.1646, 0.0016, 0.8908], ["Zr", 0.8339, 0.9379, 0.7501], ["O", 0.3588, 0.26, 0.6646], ["Zr", 0.8811, 0.9923, 0.554], ["O", 0.6069, 0.5056, 0.8864], ["O", 0.7866, 0.033, 0.881], ["O", 0.7163, 0.0241, 0.5386], ["O", 0.6694, 0.6534, 0.7258], ["O", 0.671, 0.2225, 0.834], ["O", 0.9964, 0.0194, 0.4984], ["O", 0.0779, 0.4531, 0.7645], ["O", 0.0928, 0.6048, 0.6066], ["O", 0.1258, 0.6291, 0.4557], ["O", 0.7866, 0.2954, 0.8982], ["O", 0.0174, 0.0127, 0.7492], ["Ti", 0.3744, 0.3908, 0.6996], ["O", 0.4971, 0.7959, 0.9541], ["O", 0.917, 0.8201, 0.5813], ["O", 0.9686, 0.4581, 0.4825], ["O", 0.8128, 0.5691, 0.8055], ["O", 0.4759, 0.3404, 0.8373], ["O", 0.4362, 0.7127, 0.5209], ["O", 0.0165, 0.2936, 0.9492], ["O", 0.0368, 0.212, 0.6634], ["O", 0.6154, 0.1289, 0.459], ["O", 0.5354, 0.012, 0.8879], ["O", 0.6996, 0.3475, 0.6268], ["Zr", 0.228, 0.7624, 0.8294], ["O", 0.2691, 0.7277, 0.6689], ["Ti", 0.715, 0.514, 0.7607], ["O", 0.4806, 0.9651, 0.4994], ["Zr", 0.601, 0.3285, 0.8904], ["O", 0.6178, 0.7998, 0.8347], ["O", 0.9898, 0.1287, 0.5743], ["O", 0.1471, 0.213, 0.7683], ["O", 0.5186, 0.287, 0.9464], ["O", 0.7897, 0.6445, 0.6387], ["Zr", 0.8971, 0.2428, 0.6233], ["Ti", 0.6679, 0.3032, 0.6864], ["Ti", 0.4332, 0.9162, 0.9191], ["O", 0.5765, 0.5755, 0.799], ["O", 0.9685, 0.7605, 0.9517], ["O", 0.887, 0.763, 0.7533], ["O", 0.3281, 0.6151, 0.8428], ["O", 0.1663, 0.7628, 0.5404], ["O", 0.482, 0.1275, 0.5858], ["O", 0.761, 0.3017, 0.4899], ["Ti", 0.0352, 0.6999, 0.5643], ["O", 0.0547, 0.5054, 0.9133], ["O", 0.6508, 0.9118, 0.7639], ["Zr", 0.8632, 0.1858, 0.8466], ["O", 0.1362, 0.6242, 0.9871], ["Zr", 0.3763, 0.4776, 0.8077], ["Zr", 0.5578, 0.757, 0.7691], ["Zr", 0.9939, 0.6704, 0.8922], ["O", 0.9206, 0.264, 0.7862], ["O", 0.2245, 0.3872, 0.8368], ["O", 0.3649, 0.5657, 0.7454]]}, "definitions": "The barrier for holes is the channel's valence edge less the insulator's, and that for electrons is the insulator's conduction edge less the channel's. By our own rule, the glass's valence edge passes over one filled level for every 20 anions, which in oxides usually puts it 0.2 to 0.7 eV under the highest, and with nitrogen can put it further. Its conduction edge passes over up to as many empty levels that are spread over fewer than ten atoms.", "run_times": ["r²SCAN and HSE06 on the channel's crystal in our DFT code (8 atoms): 26 s on 16 vCPUs (Intel Xeon).", "melt, quench and vibrations of the glass with PET-MAD, 6 runs (102 atoms): 2,194 to 2,391 s each on 4 vCPUs (AMD EPYC).", "r²SCAN relaxation of the glass in our DFT code, 6 runs (102 atoms): 197 to 499 s each on 16 vCPUs (AMD EPYC, Intel Xeon).", "levels of the glass in our DFT code, once with HSE06 and twice with dielectric-dependent PBE0, 6 runs (102 atoms): 235 to 351 s each on 16 vCPUs (AMD EPYC, Intel Xeon).", "melt and quench of the insulator on the channel with PET-MAD, 10 runs (218 atoms): 536 to 1,252 s each on 16 vCPUs (AMD EPYC, Intel Xeon).", "r²SCAN relaxation of the stack in our DFT code, 10 runs (218 atoms): 169 to 551 s each on 16 vCPUs (AMD EPYC, Intel Xeon)."]}